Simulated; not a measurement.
{"material": "Sc(0001) on Pd₂Si(11−21) (Fe₂P structure)", "family": "metal films on ceramics with which they would react", "design": {"metal": "Sc(0001)", "substrate": "Pd2Si(11-21)"}, "interface": "Sc(0001) on Pd₂Si(11−21) (Fe₂P structure)", "metal_structure": "hcp", "model": "A clean film on a clean face, at 0 K. It is strained to a common cell with at least six of its atoms to a layer, and never to a smaller one or a multiple of that, even where the two lattices match, so it usually meets the face at many different sites. The work of adhesion is the work to part them, or twice the metal's surface energy if that is less. The contact angle follows from it by the Young–Dupré equation.", "method": "r²SCAN+rVV10 with PAW at 450 eV, in the DFT code. The learned potential PET-MAD searched for the face's reconstruction and the film's placing, and DFT relaxed the lowest that it found, with the ceramic's lower half held and the film's outer layers rigid. There is no dipole correction. Each material's crystal and surface energy, and an insulator's band edges, were calculated once beforehand, and aren't among this design's timed runs.", "check_against_measurements": {"summary": "This method failed its check. On 45 pairs that would react, changes in the work of adhesion were 1.3 J/m² from those of liquid drops, mostly read at second hand, where 0.45 was allowed and predicting none gives 0.94. Under half of the large changes had the right sign. The drops' works were divided by 0.78, for temperature. A real drop lies on the products of its reaction, while this film lies on the unreacted crystal. The angle was not scored, and the height and any barrier are unchecked.", "properties": {}}, "known_limit": "The work to part is the strained film's, while the metal's surface energy is the unstrained one. The contact angle, the cap on the work of adhesion and any interface energy therefore mix the two, and may be biased where the strain changes the film's area by over 5%, as it does in this cell. The size of that bias wasn't calculated.", "work_of_adhesion_J_per_m2": 3.0, "work_to_part_J_per_m2": 3.76, "work_to_part_before_sides_relax_J_per_m2": 4.06, "work_to_part_by_PET_MAD_J_per_m2": 3.34, "given_back_as_sides_relax_J_per_m2": {"film": 0.07, "ceramic": 0.22}, "contact_angle_degrees": 0, "metal_surface_energy_J_per_m2": 1.5, "ceramic_surface_energy_mean_of_both_faces_J_per_m2": 1.76, "first_layer_above_highest_ceramic_atom_angstrom": 2.01, "first_layer_to_nearest_ceramic_atom": {"Sc–Si": {"least_angstrom": 2.62, "mean_angstrom": 2.92, "film_atoms": 12, "film_atoms_near_the_least": 10, "near_means_within_angstrom": 0.35}, "Sc–Pd": {"least_angstrom": 2.6, "mean_angstrom": 2.79, "film_atoms": 12, "film_atoms_near_the_least": 9, "near_means_within_angstrom": 0.35}}, "in_the_top_angstrom_of_a_cell_of_the_bare_face": "3 Si and 6 Pd", "area_angstrom2": 106.2, "film_principal_strains": [-0.0267, -0.0464], "angle_as_laid_between_film_shortest_in_plane_bond_and_face_shortest_repeat_degrees": 10.8, "k_mesh": [3, 2, 1], "crystals": ["Pd₂Si is indexed in P-62m, with a = 6.460 Å, c = 3.479 Å, as DFT relaxed it. It started from the Crystallography Open Database's entry 9017376, which PET-MAD relaxed first."], "structure_relaxed_by_PET_MAD": {"cell_angstrom": [[-6.143, -7.239, 0.0], [8.532, -7.239, 0.0], [0.0, 0.0, 29.174]], "elements": ["Si", "Si", "Pd", "Pd", "Pd", "Pd", "Pd", "Pd", "Pd", "Pd", "Pd", "Pd", "Pd", "Pd", "Si", "Si", "Si", "Si", "Si", "Si", "Pd", "Pd", "Pd", "Pd", "Pd", "Pd", "Pd", "Pd", "Pd", "Pd", "Pd", "Pd", "Si", "Si", "Si", "Si", "Si", "Si", "Pd", "Pd", "Pd", "Pd", "Pd", "Pd", "Pd", "Pd", "Pd", "Pd", "Pd", "Pd", "Si", "Si", "Si", "Si", "Si", "Si", "Pd", "Pd", "Pd", "Pd", "Pd", "Pd", "Pd", "Pd", "Pd", "Pd", "Pd", "Pd", "Si", "Si", "Si", "Si", "Sc", "Sc", "Sc", "Sc", "Sc", "Sc", "Sc", "Sc", "Sc", "Sc", "Sc", "Sc", "Sc", "Sc", "Sc", "Sc", "Sc", "Sc", "Sc", "Sc", "Sc", "Sc", "Sc", "Sc", "Sc", "Sc", "Sc", "Sc", "Sc", "Sc", "Sc", "Sc", "Sc", "Sc", "Sc", "Sc", "Sc", "Sc", "Sc", "Sc", "Sc", "Sc", "Sc", "Sc", "Sc", "Sc", "Sc", "Sc"], "positions_angstrom": [[-1.521, -1.811, 5.525], [-0.327, -9.05, 5.525], [-0.013, -0.024, 5.5], [1.182, -7.264, 5.5], [4.132, -12.404, 5.972], [2.937, -5.165, 5.972], [4.693, -9.538, 5.963], [-2.645, -9.538, 5.963], [-1.629, -4.176, 5.966], [-0.435, -11.416, 5.966], [-1.396, -6.992, 6.527], [5.941, -6.992, 6.527], [1.877, -9.752, 6.533], [0.682, -2.513, 6.533], [0.464, -5.203, 6.469], [1.658, -12.442, 6.469], [3.345, -7.63, 6.421], [-3.992, -7.63, 6.421], [-3.29, -3.886, 7.716], [4.047, -3.886, 7.716], [-1.73, -2.042, 7.933], [-0.535, -9.281, 7.933], [2.422, -14.372, 8.315], [1.227, -7.132, 8.315], [2.915, -11.584, 8.343], [1.72, -4.345, 8.343], [-3.389, -6.259, 8.31], [3.948, -6.259, 8.31], [-1.059, -4.653, 8.727], [0.136, -11.892, 8.727], [4.114, -9.042, 8.727], [-3.224, -9.042, 8.727], [6.058, -7.273, 8.978], [-1.279, -7.273, 8.978], [0.37, -2.446, 8.978], [1.565, -9.686, 8.978], [-4.966, -5.852, 10.189], [2.346, -5.893, 10.064], [-3.384, -3.998, 10.236], [3.929, -4.026, 10.157], [-1.647, -1.905, 10.814], [-0.436, -9.146, 10.807], [0.007, -6.338, 10.752], [7.391, -6.329, 10.752], [2.261, -8.26, 10.74], [1.06, -0.972, 10.735], [2.436, -11.042, 11.138], [1.141, -3.751, 11.063], [-2.77, -6.651, 11.127], [4.637, -6.743, 11.053], [4.398, -9.257, 11.436], [-2.928, -9.209, 11.32], [-1.306, -4.391, 11.433], [-0.07, -11.61, 11.32], [-0.566, -0.65, 12.627], [0.693, -7.826, 12.687], [-5.149, -6.042, 12.832], [2.306, -5.92, 12.441], [5.271, -11.119, 13.174], [4.155, -3.77, 12.882], [5.71, -8.343, 13.403], [-1.629, -8.261, 13.317], [-0.614, -2.958, 13.39], [0.66, -10.194, 13.316], [2.915, -8.443, 13.502], [-4.422, -8.754, 13.447], [-0.276, -5.734, 13.51], [0.578, -13.034, 13.462], [2.842, -11.061, 13.661], [1.704, -3.942, 13.58], [-2.871, -6.274, 13.652], [4.34, -6.223, 13.583], [2.067, -14.879, 15.513], [3.155, -17.834, 15.956], [-2.169, -11.243, 15.534], [-1.03, -14.289, 15.96], [0.034, -17.267, 15.604], [1.078, -20.261, 15.906], [-4.159, -13.546, 15.409], [-3.086, -16.699, 15.916], [-2.009, -19.685, 15.72], [5.27, -15.422, 15.771], [-6.21, -15.965, 15.591], [1.026, -11.793, 15.76], [0.705, -13.625, 18.413], [1.75, -16.629, 18.356], [4.961, -17.255, 18.43], [-2.494, -13.008, 18.352], [-1.365, -16.062, 18.467], [-0.274, -19.049, 18.402], [2.896, -19.683, 18.446], [-4.531, -15.403, 18.33], [-3.429, -18.469, 18.466], [3.819, -14.265, 18.345], [0.839, -22.094, 18.426], [-0.426, -10.603, 18.296], [2.084, -14.829, 21.082], [3.194, -17.846, 21.082], [-2.182, -11.21, 21.082], [-1.072, -14.226, 21.082], [0.037, -17.242, 21.082], [1.146, -20.259, 21.082], [-4.229, -13.623, 21.082], [-3.12, -16.639, 21.082], [-2.011, -19.656, 21.082], [5.241, -15.432, 21.082], [-6.277, -16.036, 21.082], [0.975, -11.813, 21.082], [0.662, -13.623, 23.674], [1.772, -16.639, 23.674], [4.928, -17.242, 23.674], [-2.494, -13.019, 23.674], [-1.385, -16.036, 23.674], [-0.276, -19.052, 23.674], [2.881, -19.656, 23.674], [-4.542, -15.433, 23.674], [-3.433, -18.449, 23.674], [3.819, -14.226, 23.674], [0.833, -22.069, 23.674], [-0.447, -10.606, 23.674]]}, "structure_relaxed_by_DFT": {"cell_angstrom": [[-6.143, -7.239, 0.0], [8.532, -7.239, 0.0], [0.0, 0.0, 29.174]], "elements": ["Si", "Si", "Pd", "Pd", "Pd", "Pd", "Pd", "Pd", "Pd", "Pd", "Pd", "Pd", "Pd", "Pd", "Si", "Si", "Si", "Si", "Si", "Si", "Pd", "Pd", "Pd", "Pd", "Pd", "Pd", "Pd", "Pd", "Pd", "Pd", "Pd", "Pd", "Si", "Si", "Si", "Si", "Si", "Si", "Pd", "Pd", "Pd", "Pd", "Pd", "Pd", "Pd", "Pd", "Pd", "Pd", "Pd", "Pd", "Si", "Si", "Si", "Si", "Si", "Si", "Pd", "Pd", "Pd", "Pd", "Pd", "Pd", "Pd", "Pd", "Pd", "Pd", "Pd", "Pd", "Si", "Si", "Si", "Si", "Sc", "Sc", "Sc", "Sc", "Sc", "Sc", "Sc", "Sc", "Sc", "Sc", "Sc", "Sc", "Sc", "Sc", "Sc", "Sc", "Sc", "Sc", "Sc", "Sc", "Sc", "Sc", "Sc", "Sc", "Sc", "Sc", "Sc", "Sc", "Sc", "Sc", "Sc", "Sc", "Sc", "Sc", "Sc", "Sc", "Sc", "Sc", "Sc", "Sc", "Sc", "Sc", "Sc", "Sc", "Sc", "Sc", "Sc", "Sc"], "positions_angstrom": [[-1.521, -1.811, 5.525], [-0.327, -9.05, 5.525], [-0.013, -0.024, 5.5], [1.182, -7.264, 5.5], [4.132, -12.404, 5.972], [2.937, -5.165, 5.972], [4.693, -9.538, 5.963], [-2.645, -9.538, 5.963], [-1.629, -4.176, 5.966], [-0.435, -11.416, 5.966], [-1.396, -6.992, 6.527], [5.941, -6.992, 6.527], [1.877, -9.752, 6.533], [0.682, -2.513, 6.533], [0.464, -5.203, 6.469], [1.658, -12.442, 6.469], [3.345, -7.63, 6.421], [-3.992, -7.63, 6.421], [-3.29, -3.886, 7.716], [4.047, -3.886, 7.716], [-1.73, -2.042, 7.933], [-0.535, -9.281, 7.933], [2.422, -14.372, 8.315], [1.227, -7.132, 8.315], [2.915, -11.584, 8.343], [1.72, -4.345, 8.343], [-3.389, -6.259, 8.31], [3.948, -6.259, 8.31], [-1.059, -4.653, 8.727], [0.136, -11.892, 8.727], [4.114, -9.042, 8.727], [-3.224, -9.042, 8.727], [6.058, -7.273, 8.978], [-1.279, -7.273, 8.978], [0.37, -2.446, 8.978], [1.565, -9.686, 8.978], [-4.957, -5.844, 10.166], [2.337, -5.901, 10.042], [-3.37, -3.985, 10.203], [3.922, -4.041, 10.161], [-1.634, -1.897, 10.803], [-0.446, -9.156, 10.813], [0.02, -6.344, 10.756], [7.405, -6.314, 10.734], [2.252, -8.248, 10.732], [1.081, -0.961, 10.719], [2.453, -11.029, 11.12], [1.106, -3.748, 11.026], [-2.752, -6.645, 11.093], [4.652, -6.787, 11.01], [4.405, -9.24, 11.37], [-2.918, -9.199, 11.286], [-1.299, -4.392, 11.379], [-0.053, -11.602, 11.285], [-0.548, -0.644, 12.574], [0.731, -7.786, 12.668], [-5.12, -6.037, 12.77], [2.376, -5.858, 12.405], [5.262, -11.084, 13.112], [4.208, -3.704, 12.872], [5.735, -8.324, 13.358], [-1.608, -8.199, 13.277], [-0.598, -2.948, 13.329], [0.711, -10.166, 13.271], [2.946, -8.452, 13.454], [-4.402, -8.746, 13.407], [-0.256, -5.712, 13.503], [0.615, -13.01, 13.416], [2.864, -11.075, 13.621], [1.698, -3.908, 13.521], [-2.849, -6.216, 13.592], [4.4, -6.229, 13.524], [2.1, -14.879, 15.394], [3.169, -17.866, 15.924], [-2.187, -11.25, 15.444], [-1.021, -14.29, 15.914], [0.066, -17.281, 15.476], [1.051, -20.288, 15.872], [-4.146, -13.553, 15.261], [-3.05, -16.707, 15.852], [-2.025, -19.708, 15.646], [5.281, -15.402, 15.682], [-6.194, -15.971, 15.485], [1.014, -11.776, 15.684], [0.71, -13.611, 18.352], [1.748, -16.633, 18.275], [4.948, -17.267, 18.381], [-2.495, -13.006, 18.257], [-1.362, -16.056, 18.409], [-0.28, -19.054, 18.323], [2.89, -19.683, 18.408], [-4.522, -15.399, 18.238], [-3.435, -18.46, 18.415], [3.826, -14.273, 18.237], [0.836, -22.103, 18.379], [-0.43, -10.604, 18.207], [2.072, -14.82, 20.961], [3.181, -17.836, 20.961], [-2.194, -11.2, 20.961], [-1.085, -14.216, 20.961], [0.024, -17.233, 20.961], [1.133, -20.249, 20.961], [-4.242, -13.613, 20.961], [-3.133, -16.63, 20.961], [-2.023, -19.646, 20.961], [5.228, -15.423, 20.961], [-6.29, -16.026, 20.961], [0.962, -11.803, 20.961], [0.65, -13.613, 23.553], [1.759, -16.63, 23.553], [4.916, -17.233, 23.553], [-2.507, -13.01, 23.553], [-1.398, -16.026, 23.553], [-0.289, -19.043, 23.553], [2.868, -19.646, 23.553], [-4.555, -15.423, 23.553], [-3.446, -18.44, 23.553], [3.806, -14.216, 23.553], [0.82, -22.059, 23.553], [-0.46, -10.597, 23.553]]}, "work_of_adhesion_is_capped": "The calculated work to part is larger than the metal's own work of cohesion, so the work of adhesion is the latter. The work to part is the interface's, and a margin of under about 0.1 J/m² doesn't settle which would break first.", "notes_on_the_results": {"warnings": ["By PET-MAD's energies of known phases, these two would react, by 0.58 eV an atom. This is their contact before any new phase has grown."]}, "run_times": ["search of a film's placings with PET-MAD (120 atoms): 87 s on 16 vCPUs (AMD EPYC).", "r²SCAN+rVV10 relaxation of a slab, 5 runs (48 to 120 atoms): 27 to 949 s each on 16 vCPUs (Intel Xeon)."]}